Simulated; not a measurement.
{"formula": "Y3Si2O6Cl5", "space_group": "C2/m", "property": "relaxed structure and formation energy", "method": {"name": "r²SCAN", "program": "dft", "known_error": "On oxides and halides in our tests, it missed measured formation enthalpies by 0.07 eV per atom and volumes by 1% on average. Its competing phases and elements may have used any of our builds. Put on one zero, their energies agreed within 0.13 meV per atom in nine of ten, but about one magnetic run in fifty ended in another state."}, "notes": ["A learned potential took the relaxation's first steps, and DFT finished it. No distortion of lower symmetry was looked for, except any that an order of spins or orbitals brings, so the crystal may be unstable against one.", "The hull is built from a list of measured and predicted phases of these elements, in the same method. Most of those were relaxed by a learned potential and then loosely by DFT, which in a few left the potential's cell as it was.", "In our tests the cohesive energies of 22 transition metals missed by 0.4 eV per atom on average, and a compound carries its elements' errors in proportion.", "A label such as Y1 counts that element's sites, in the structure's order.", "Our list of phases has no other structure of this formula, so none was compared.", "The gap in r²SCAN is typically 20 to 30% too narrow, by our tests."], "structure": {"cell": {"a": 10.576, "b": 10.384, "c": 11.619, "beta": 103.26}, "sites": [["Y", "4e", 0.25, 0.25, 0], ["Y", "8j", 0.1671, 0.2487, 0.67], ["Si", "8j", 0.0364, 0.1452, 0.1444], ["O", "4g", 0, 0.1399, 0], ["O", "4i", 0.0483, 0, 0.1956], ["O", "8j", 0.0874, 0.2194, 0.8284], ["O", "8j", 0.1744, 0.2183, 0.1716], ["Cl", "4i", 0.2218, 0, 0.6656], ["Cl", "4i", 0.3131, 0, 0.003], ["Cl", "4i", 0.3773, 0, 0.3578], ["Cl", "8j", 0.1055, 0.2201, 0.4205]], "relaxed_in": "r²SCAN", "before_relaxation": {"source": "a measured one from the Crystallography Open Database", "space_group": "C2/m", "cell": {"a": 10.615, "b": 10.309, "c": 11.562, "beta": 103.28}, "sites": [["Y", "4e", 0.25, 0.25, 0], ["Y", "8j", 0.1673, 0.2495, 0.6696], ["Si", "8j", 0.0352, 0.1475, 0.1448], ["O", "4g", 0, 0.1456, 0], ["O", "4i", 0.047, 0, 0.1949], ["O", "8j", 0.087, 0.2243, 0.8298], ["O", "8j", 0.173, 0.2199, 0.1727], ["Cl", "4i", 0.2162, 0, 0.662], ["Cl", "4i", 0.3187, 0, 0.0023], ["Cl", "4i", 0.3798, 0, 0.3535], ["Cl", "8j", 0.1054, 0.2254, 0.4219]]}}, "values": {"formation_energy_eV_per_atom": -3.085, "energy_above_hull_meV_per_atom": 2, "cohesive_energy_eV_per_atom": 5.91, "band_gap_eV": 5.15, "gap_is_direct": false, "least_direct_gap_eV": 5.22, "density_g_per_cm3": 3.19, "volume_Å3_per_atom": 19.41, "magnetic_order": "none", "dimensions_of_bonding": 3, "is_polar": false, "nearest_neighbours_Å": {"Si–O": 1.61, "Y–O": 2.21, "Y–Cl": 2.65}, "neighbours": {"Y1": "6 O (4 at 2.34 and 2 at 2.88 Å) and 2 Cl at 2.68 Å [distorted YO₆Cl₂ hexagonal bipyramid]", "Y2": "2 O at 2.21 Å (72° apart) and 5 Cl at 2.65 to 2.85 Å [YO₂Cl₅ pentagonal bipyramid]", "Si": "4 O (2 at 1.61, 1 at 1.62 and 1 at 1.63 Å) [SiO₄ tetrahedron, angles 102 to 118°]", "O1": "2 Si at 1.63 Å (176° apart) and 2 Y at 2.88 Å", "O2": "2 Si at 1.62 Å (138° apart)", "O3 and O4": "1 Si at 1.61 Å and 2 Y at 2.21 to 2.34 Å", "Cl1, Cl2 and Cl3": "2 Y at 2.65 to 2.68 Å (151 to 158° apart)", "Cl4": "3 Y (1 at 2.84 and 2 at 2.85 Å)"}, "shortest_distances_of_other_pairs_Å": {"Si–Si": 3.02, "Y–Si": 3.29, "Y–Y": 3.73}, "lowest_mixture_of_other_formulas": [{"formula": "Y3Si2O8Cl", "space_group": "Pnma", "share_of_atoms": 0.438, "formation_energy_eV_per_atom": -3.509, "structure_is_from": "the Materials Project"}, {"formula": "YCl3", "space_group": "C2/m", "share_of_atoms": 0.375, "formation_energy_eV_per_atom": -2.627, "structure_is_from": "the Materials Project"}, {"formula": "SiO2", "space_group": "P3_221", "share_of_atoms": 0.188, "formation_energy_eV_per_atom": -3.021, "structure_is_from": "the Materials Project"}], "energy_above_that_mixture_meV_per_atom": 2}, "measured": ["Measured at an unlisted temperature: a = 10.615 Å, b = 10.309 Å, c = 11.562 Å and β = 103.28° (Hartenbach and Schleid, Zeitschrift für anorganische und allgemeine Chemie 627, 2493, 2001; COD 1531328). The relaxed volume is 0.9% larger. In the measured cell, the relaxed fractional coordinates put every atom within 0.07 Å of its measured place.", "Measured: volume 19.24 Å³/atom (diffraction)."], "notes_on_the_results": {"notes": ["Its formula gives only the ratio of its atoms. Judged by their distances, some form Si4O12 groups.", "Through its 6 O and 2 Cl, Y1 shares edges with 2 Y and 4 Si, and corners with 4 Y. Through its 2 O and 5 Cl, Y2 shares edges with 3 Y, and corners with 4 Y and 2 Si. Through its 4 O, Si shares edges with 2 Y, and corners with 2 Y and 2 Si (Si–O–Si 138 to 176°).", "The formation energy is relative to hcp Y (ferromagnetic in r²SCAN, unlike the real metal; the moments lower that metal by about 40 meV per Y atom), diamond Si, O₂ molecules and Cl₂ molecules.", "The relaxed crystal is itself among the listed phases, one from the Materials Project, and the Materials Project or the COD lists a sample in its space group.", "No moments survive from a start with parallel spins.", "The band gap is indirect, from Γ to the zone-boundary point k = (1, 0, −0.5). The least direct gap lies at the zone-boundary point k = (0, 0, 0.5). Here k is in the reciprocal axes of the conventional cell."]}, "run_times": {"relaxation_and_ground_state": ["The learned potential PET-MAD, first guess at the structure, which DFT may not use (32 atoms): 14 s on 4 vCPUs (Intel Xeon).", "r²SCAN single point, 2 runs (32 atoms): 14 s (18 k-points, spin-polarised) and 15 s (72 k-points) on 16 vCPUs (AMD EPYC).", "r²SCAN relaxation (32 atoms, 18 k-points, 6 steps): 14 s on 16 vCPUs (AMD EPYC).", "r²SCAN single point with band energies, 2 runs (32 atoms, 18 k-points): 19 s (bands at 48 k-points) and 22 s (bands at 53 k-points) on 16 vCPUs (AMD EPYC).", "Together these used 23 vCPU-minutes."]}}